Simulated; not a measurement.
{"fragment": "SiH3SiH2", "formula": "Si2H5", "covered_by": "I*, 8 in the cell, or 5.9 a nm²", "face": "Mo₃Si(110)", "about": "Part of a network of reactions for the thermal atomic layer deposition of Mo3Si on itself. The slab was cut from the crystal at rev-vdW-DF2's lattice (a = 4.891 Å), and is 6.7 Å thick, with its lowest 44% of atoms held and Si outermost. In rev-vdW-DF2 it had the lowest surface energy of 15 endings of 5 low-index faces that aren't polar, each in its smallest cell, at chemical potentials midway between those of the film's equilibria with its two neighbouring solids. In rev-vdW-DF2's tests of this slab with Cl, CO and an adatom, a finer k-mesh than the energies' moved an energy of adsorption by up to 0.008 eV (0.5%), a wider cell (where the site was the same) by 0.005 eV (0.3%), and more held layers by 0.05 eV (3.1%), where the percentages are of those energies' mean size.", "method": "Plane-wave PAW DFT in our DFT code. rev-vdW-DF2 made the structures and vibrations, from starts that learned potentials proposed, and r²SCAN+rVV10, optB88-vdW and RPBE are single points on those structures. optB88-vdW is close kin to rev-vdW-DF2, so their agreement shows little. RPBE has no dispersion, so it binds large fragments too weakly, to the slab and to each other. A star marks what is adsorbed. Energies are electronic, with no zero-point energy unless they say so. PET-MAD ran with D3 dispersion. The slab is Mo48Si24, with its lowest 32 atoms held, in a cell of 1.35 nm² by 25 Å, with a dipole correction. Its k-mesh is 2×2 shifted for structures and 3×3 shifted for energies, which are extrapolated from a Gaussian smearing of 0.2 eV. Each energy had a search for lower electronic states. rev-vdW-DF2's also tested for a magnet, and the other methods have spin only where it found one. In a bond or a structure the slab's atoms are marked (s) and the layer's (l), and z is from the slab's highest atom under the layer alone. Atoms count as bonded within 1.22 times the sum of their covalent radii plus 0.1 Å, and hollows of different stacking aren't told apart. Wavenumbers are with the slab held still, so by the reduced mass the stretch of a bond to one of its atoms is too low, by up to about half where that atom is much the lighter. The layer is held still too, so the stretch of a heavy atom's bond to one of its light atoms can be several times too low. The layer's copies are spectators, and whatever the equation names is added to them. Every structure has that same count, which stay whole on the slab but are arranged anew, and its energy is taken against the layer alone, as its own search arranged it, which needn't be the lowest way. What is added can squeeze the spectators into the rest of a small cell, which can cost more than on a wide face at this coverage. Only a metal atom that is added, bare or in a complex, may bond to spectators, and not if one of its ligands is their like. Any other bond to one counts as another species, and so as another step. Whether such a layer would form, or last at a process's temperature, isn't tested here.", "the_layer_alone_in_rev-vdW-DF2": {"copies_by_their_bonds": {"I to 1 Mo and 1 Si": 8}}, "known_errors": ["Against 9 binding energies of H, O and small molecules on Ru, Rh and Ir, derived from measurements, the mean absolute error was 0.33 eV (29% of the mean size) in rev-vdW-DF2, 0.49 (43%) in r²SCAN+rVV10, 0.33 (29%) in optB88-vdW and 0.29 (25%) in RPBE. In rev-vdW-DF2, all of them were too strong. RPBE's error is mostly that of NH₃ and two alkanes, which it binds too weakly or not at all. In rev-vdW-DF2, 7 differences between them of over 0.2 eV (0.61 on average) were 25% off, and 100% had the right sign. So rev-vdW-DF2 missed our pass mark (0.2 eV and 25%, with differences under 50% off and 85% right in sign). Trends between faces are barely tested. No measured case had a halogen, a precursor or a large ligand, or was on Mo or a compound.", "That check is of clean faces. Among spectators only two values were checked, water's binding among O on Ru and CO's barrier to burning among O on Rh (with 0.44 of a layer, against the measured 0.5), and the mean absolute error was 0.18 eV (20% of the mean size) in rev-vdW-DF2, 0.33 (37%) in r²SCAN+rVV10, 0.18 (21%) in optB88-vdW and 0.27 (30%) in RPBE. These are too few for a pass.", "A lower arrangement may exist. A fragment that is no step's reactant has seldom had such a start.", "Of 161 random states and tops on covered faces, a search twice as long from another seed found one lower by over 0.1 eV for 29 (18%), by 1.12 eV at most, and only a higher one for 25. It found one for 1 of the 2 that had none.", "In 14 random cases with no spin in the narrower cells, VASP's r²SCAN+rVV10 gave the saddles' heights over their two ends within 0.008 eV of this program's on average (1.0% of their mean size), and 0.04 eV at worst."], "search": "The learned potential PET-MAD relaxed 64 starts, and then 32 changes to the lowest. Some were set aside, as it bonded to a spectator (21 starts); a spectator rose out of contact with the slab (11 starts); it broke up (7 starts); two spectators came within bonding distance (2 starts). Another learned potential relaxed the lowest again. DFT relaxed 5 of the proposed structures.", "reaction": "2 SiH4(g) → SiH3SiH2* + 1.5 H2(g)", "its_energy_eV": {"covered": {"rev-vdW-DF2": 0.0, "r²SCAN+rVV10": 0.01, "optB88-vdW": 0.14, "RPBE": 1.04, "range": "1.04 eV, 350% of their mean size (0.14 eV without RPBE)", "signs": "too near zero to tell"}, "clean": {"rev-vdW-DF2": -1.93, "r²SCAN+rVV10": -2.07, "optB88-vdW": -1.66, "RPBE": -1.08}}, "rise_from_the_clean_face_eV": {"rev-vdW-DF2": 1.93, "r²SCAN+rVV10": 2.09, "optB88-vdW": 1.8, "RPBE": 2.12, "range": "0.32 eV, 16% of their mean size (0.29 eV without RPBE)", "signs": "agree"}, "in_rev-vdW-DF2": {"bonded": "Si to 2 Mo and 2 Si; H to 1 Mo (×2)", "bonded_on_the_clean_face": "Si to 2 Mo and 1 Si; H to 1 Mo (×2); Si to 2 Mo and 2 Si", "bonds_to_the_slab_Å": {"Si1–Si(s)": [2.37, 2.93], "Si1–Mo(s)": [2.52, 2.58], "H2–Mo(s)": [1.78], "H3–Mo(s)": [1.82]}, "own_bonds_Å": {"Si1–H2": 1.84, "Si1–H3": 1.72, "Si1–Si4": 2.35, "Si4–H5": 1.49, "Si4–H6": 1.49, "Si4–H7": 1.49}, "bader_charge_e": -0.19, "bader_charges_e": {"Si1": 0.34, "H2": -0.37, "H3": -0.5, "Si4": 2.24, "H5": -0.63, "H6": -0.63, "H7": -0.64}, "work_function_eV": {"the_layer_alone": 4.83, "with_it": 4.9}, "wavenumbers_cm-1": "61 82 144 158 199 220 460 497 505 510 580 702 818 888 908 1045 1535 1654 2156 2174 2188", "to_the_nearest_spectators_Å": ["H2–I(l) 3.60", "Si1–I(l) 3.67", "Si1–I(l) 3.73"], "structure_Å": "Si1 0.00 0.00 1.48; H2 1.82 0.20 1.30; H3 -1.65 0.43 1.26; Si4 0.01 -0.08 3.83; H5 -0.41 -1.45 4.26; H6 1.41 0.21 4.26; H7 -0.93 0.94 4.38; Mo(s) -1.58 0.23 -0.54; Mo(s) 1.57 0.50 -0.43; Si(s) 0.01 -1.84 -0.01; Si(s) 0.02 2.51 -0.02; I(l) 3.48 3.11 2.62; I(l) 1.97 -2.99 2.26; I(l) -1.40 3.40 2.15"}, "run_times": ["a search for a fragment's layers with the learned potential PET-MAD (84 atoms): 1,198 s on 16 vCPUs (AMD EPYC).", "anneals by molecular dynamics, and relaxations with a learned potential, and not DFT (80 atoms): 90 s on one shared H100.", "relaxations with a learned potential, and not DFT, 2 runs (80 to 87 atoms): 1 s each on one shared H100.", "rev-vdW-DF2 relaxation of a slab in our DFT code, 8 runs (80 to 87 atoms): 65 to 144 s each on 16 vCPUs (AMD EPYC).", "rev-vdW-DF2 single point on a slab in our DFT code, with a search for lower electronic states, 5 runs (80 to 87 atoms): 34 to 736 s each on 16 vCPUs (AMD EPYC, Intel Xeon).", "a search for a fragment's poses with the learned potential PET-MAD (79 atoms): 148 s on 16 vCPUs (AMD EPYC).", "a search for a fragment's poses among spectators with the learned potential PET-MAD (87 atoms): 324 s on 16 vCPUs (Intel Xeon).", "r²SCAN+rVV10 single point on a slab in our DFT code, with a search for lower electronic states, 2 runs (80 to 87 atoms): 178 to 187 s each on 16 vCPUs (AMD EPYC).", "optB88-vdW single point on a slab in our DFT code, with a search for lower electronic states, 2 runs (80 to 87 atoms): 66 to 84 s each on 16 vCPUs (AMD EPYC).", "RPBE single point on a slab in our DFT code, with a search for lower electronic states, 2 runs (80 to 87 atoms): 44 to 61 s each on 16 vCPUs (AMD EPYC).", "rev-vdW-DF2 force constants of an adsorbate by finite differences in our DFT code, 2 runs (87 atoms): 519 to 552 s each on 16 vCPUs (Intel Xeon)."]}